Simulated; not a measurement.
{"series": "Wurtzites with 4 Mg on cation sites and 4 Hf on cation sites, in a cell of 48 formula units, stress-free", "what_changes": "the host", "about": "These values are gathered from the members' own records, and the series may have further members that aren't given here. A pair of members is compared in the methods that have both. The methods disagree on it if two put it in opposite orders, each by more than any stated margin, and it's otherwise too close to tell if one is within that margin. Signs are counted likewise. A percentage is null where the mean size is within the margin. Agreement between methods doesn't show that they're right.", "quantities": [{"quantity": "the rock salt phase's energy over the wurtzite phase's, in meV per formula unit", "methods_and_checks": ["DFT, from structures that the learned potential PET-MAD proposed. Each semilocal functional has its own relaxations, and any other method is a single point on those of r²SCAN+rVV10. Rock salt's cations are always quasi-random. The nearest checks against measurements follow, for r²SCAN+rVV10. The dopant's share past which rock salt is lower than wurtzite, against where it first appears in films: 33% off on 4 values (mark 25%). This missed our marks. It's 49% against 35 to 40% in AlScN, 37% against 58% in ZnMgO, and 19% against 30% in AlCrN."], "members": [{"member": "AlN", "r²SCAN+rVV10": 212.2, "r²SCAN": 255.3, "PBEsol": 129.7, "LDA": 114.1, "HSE06": 209.5}, {"member": "GaN", "r²SCAN+rVV10": 622.6, "r²SCAN": 677.8, "PBEsol": 594.0, "LDA": 603.2, "HSE06": 681.6}, {"member": "Al0.75Sc0.25N", "r²SCAN+rVV10": 50.0, "r²SCAN": 96.3, "PBEsol": -17.2, "LDA": -41.1, "HSE06": 61.4}, {"member": "Al0.67Sc0.33N", "note": "The wurtzite phase isn't kept in PBEsol and LDA.", "r²SCAN+rVV10": 1.4, "r²SCAN": 47.6, "HSE06": 17.6}], "agreement": {"margin": 2.0, "all methods": {"on_each_member's_sign": {"agree": 2, "disagree": 1, "too_close_to_tell": 1}, "on_each_pair's_order": {"agree": 6, "disagree": 0}}, "r²SCAN against r²SCAN+rVV10": {"on_each_member's_sign": {"agree": 3, "disagree": 0, "too_close_to_tell": 1}, "on_each_pair's_order": {"agree": 6, "disagree": 0}, "mean_difference": 47.7, "mean_absolute_difference_as_percent_of_the_mean_size": 21.5, "mean_absolute_difference_in_changes_between_members_as_percent_of_their_mean_size": 1.8}, "HSE06 against r²SCAN+rVV10": {"on_each_member's_sign": {"agree": 3, "disagree": 0, "too_close_to_tell": 1}, "on_each_pair's_order": {"agree": 6, "disagree": 0}, "mean_difference": 21.0, "mean_absolute_difference_as_percent_of_the_mean_size": 10.1, "mean_absolute_difference_in_changes_between_members_as_percent_of_their_mean_size": 9.4}, "PBEsol against r²SCAN+rVV10": {"on_each_member's_sign": {"agree": 2, "disagree": 1}, "on_each_pair's_order": {"agree": 3, "disagree": 0}, "mean_difference": -59.4, "mean_absolute_difference_as_percent_of_the_mean_size": 20.2, "mean_absolute_difference_in_changes_between_members_as_percent_of_their_mean_size": 9.4}, "LDA against r²SCAN+rVV10": {"on_each_member's_sign": {"agree": 2, "disagree": 1}, "on_each_pair's_order": {"agree": 3, "disagree": 0}, "mean_difference": -69.5, "mean_absolute_difference_as_percent_of_the_mean_size": 23.6, "mean_absolute_difference_in_changes_between_members_as_percent_of_their_mean_size": 13.7}}}, {"quantity": "the wurtzite phase's gap, in eV", "methods_and_checks": ["DFT, from structures that the learned potential PET-MAD proposed. Each semilocal functional has its own relaxations, and any other method is a single point on those of r²SCAN+rVV10. The gap counts a defect's level. The nearest checks against measurements follow. The HSE06 gap, against AlScN, AlBN, AlYN and ZnMgO films: 12% off on 13 values (mark 10%); the changes are 39% off; 7 of 8 go the right way. This missed our marks."], "members": [{"member": "AlN", "r²SCAN+rVV10": 3.16, "r²SCAN": 3.18, "PBEsol": 2.71, "LDA": 2.7, "HSE06": 3.95}, {"member": "GaN", "r²SCAN+rVV10": 2.27, "r²SCAN": 2.27, "PBEsol": 1.8, "LDA": 2.01, "HSE06": 3.11}, {"member": "Al0.75Sc0.25N", "r²SCAN+rVV10": 2.78, "r²SCAN": 2.8, "PBEsol": 2.41, "LDA": 2.38, "HSE06": 3.6}, {"member": "Al0.67Sc0.33N", "note": "The wurtzite phase isn't kept in PBEsol and LDA.", "r²SCAN+rVV10": 2.71, "r²SCAN": 2.74, "HSE06": 3.52}], "agreement": {"margin": 0.03, "all methods": {"on_each_member's_sign": {"agree": 4, "disagree": 0}, "on_each_pair's_order": {"agree": 6, "disagree": 0}}, "r²SCAN against r²SCAN+rVV10": {"on_each_member's_sign": {"agree": 4, "disagree": 0}, "on_each_pair's_order": {"agree": 6, "disagree": 0}, "mean_difference": 0.0175, "mean_absolute_difference_as_percent_of_the_mean_size": 0.6, "mean_absolute_difference_in_changes_between_members_as_percent_of_their_mean_size": 3.3}, "HSE06 against r²SCAN+rVV10": {"on_each_member's_sign": {"agree": 4, "disagree": 0}, "on_each_pair's_order": {"agree": 6, "disagree": 0}, "mean_difference": 0.815, "mean_absolute_difference_as_percent_of_the_mean_size": 29.9, "mean_absolute_difference_in_changes_between_members_as_percent_of_their_mean_size": 5.8}, "PBEsol against r²SCAN+rVV10": {"on_each_member's_sign": {"agree": 3, "disagree": 0}, "on_each_pair's_order": {"agree": 3, "disagree": 0}, "mean_difference": -0.43, "mean_absolute_difference_as_percent_of_the_mean_size": 15.7, "mean_absolute_difference_in_changes_between_members_as_percent_of_their_mean_size": 11.2}, "LDA against r²SCAN+rVV10": {"on_each_member's_sign": {"agree": 3, "disagree": 0}, "on_each_pair's_order": {"agree": 3, "disagree": 0}, "mean_difference": -0.373, "mean_absolute_difference_as_percent_of_the_mean_size": 13.6, "mean_absolute_difference_in_changes_between_members_as_percent_of_their_mean_size": 22.5}}}, {"quantity": "the barrier to uniform reversal by the layered hexagonal structure, in meV per formula unit", "methods_and_checks": ["DFT, from structures that the learned potential PET-MAD proposed. Each semilocal functional has its own relaxations, and any other method is a single point on those of r²SCAN+rVV10. A barrier is its top over the starting state, so it leaves out the larger climb from any lower structure on the way. Barriers have no measured values. The nearest checks against measurements follow, for r²SCAN+rVV10. The steepest slope of a uniform reversal's energy against its polarisation, in stress-free cells, against alloy films' coercive fields: 4.0 times as large on 9 values (mark 50%). This missed our marks. In clamped AlScN it's 6 times. Films switch by nuclei and moving walls. That slope's relative changes, against those of coercive fields: the changes are 39% off; 12 of 14 go the right way. This met our marks."], "members": [{"member": "AlN", "r²SCAN+rVV10": 150.0, "r²SCAN": 158.9, "PBEsol": 121.7, "LDA": 118.9, "HSE06": 148.0}, {"member": "GaN", "r²SCAN+rVV10": 340.4, "r²SCAN": 348.3, "PBEsol": 322.4, "LDA": 333.3, "HSE06": 343.0}, {"member": "Al0.75Sc0.25N", "r²SCAN+rVV10": 52.0, "r²SCAN": 61.1, "PBEsol": 28.1, "LDA": 21.8, "HSE06": 50.6}, {"member": "Al0.67Sc0.33N", "note": "The wurtzite phase isn't kept in PBEsol and LDA.", "r²SCAN+rVV10": 25.9, "r²SCAN": 33.5, "HSE06": 25.5}], "agreement": {"margin": 2.0, "all methods": {"on_each_member's_sign": {"agree": 4, "disagree": 0}, "on_each_pair's_order": {"agree": 6, "disagree": 0}}, "r²SCAN against r²SCAN+rVV10": {"on_each_member's_sign": {"agree": 4, "disagree": 0}, "on_each_pair's_order": {"agree": 6, "disagree": 0}, "mean_difference": 8.38, "mean_absolute_difference_as_percent_of_the_mean_size": 5.9, "mean_absolute_difference_in_changes_between_members_as_percent_of_their_mean_size": 0.5}, "HSE06 against r²SCAN+rVV10": {"on_each_member's_sign": {"agree": 4, "disagree": 0}, "on_each_pair's_order": {"agree": 6, "disagree": 0}, "mean_difference": -0.3, "mean_absolute_difference_as_percent_of_the_mean_size": 1.1, "mean_absolute_difference_in_changes_between_members_as_percent_of_their_mean_size": 1.4}, "PBEsol against r²SCAN+rVV10": {"on_each_member's_sign": {"agree": 3, "disagree": 0}, "on_each_pair's_order": {"agree": 3, "disagree": 0}, "mean_difference": -23.4, "mean_absolute_difference_as_percent_of_the_mean_size": 12.9, "mean_absolute_difference_in_changes_between_members_as_percent_of_their_mean_size": 3.6}, "LDA against r²SCAN+rVV10": {"on_each_member's_sign": {"agree": 3, "disagree": 0}, "on_each_pair's_order": {"agree": 3, "disagree": 0}, "mean_difference": -22.8, "mean_absolute_difference_as_percent_of_the_mean_size": 12.6, "mean_absolute_difference_in_changes_between_members_as_percent_of_their_mean_size": 8.3}}}, {"quantity": "the barrier on the lowest free path found, in meV per formula unit", "methods_and_checks": ["DFT, from structures that the learned potential PET-MAD proposed. Each semilocal functional has its own relaxations, and any other method is a single point on those of r²SCAN+rVV10. A barrier is its top over the starting state, so it leaves out the larger climb from any lower structure on the way. On a free path the rows of atoms needn't reverse in step, so its barrier depends on the cell's size. The main method is r²SCAN+rVV10. The other methods have only the saddle that is highest in the main one. Barriers have no measured values. The nearest checks against measurements follow, for r²SCAN+rVV10. The steepest slope of a uniform reversal's energy against its polarisation, in stress-free cells, against alloy films' coercive fields: 4.0 times as large on 9 values (mark 50%). This missed our marks. In clamped AlScN it's 6 times. Films switch by nuclei and moving walls. That slope's relative changes, against those of coercive fields: the changes are 39% off; 12 of 14 go the right way. This met our marks."], "members": [{"member": "AlN", "r²SCAN+rVV10": 83.2, "r²SCAN": 80.2, "PBEsol": 81.0, "LDA": 83.8, "HSE06": 80.3}, {"member": "GaN", "r²SCAN+rVV10": 102.7, "r²SCAN": 97.0, "PBEsol": 96.0, "LDA": 102.5, "HSE06": 93.4}, {"member": "Al0.75Sc0.25N", "note": "Its own record lists a doubt. In LDA no saddle was found near the free path's top, so it has no value there.", "r²SCAN+rVV10": 45.0, "r²SCAN": 54.4, "PBEsol": 16.6, "HSE06": 43.3}, {"member": "Al0.67Sc0.33N", "note": "The wurtzite phase isn't kept in PBEsol and LDA.", "r²SCAN+rVV10": 17.3, "r²SCAN": 25.7, "HSE06": 16.4}], "agreement": {"margin": 2.0, "all methods": {"on_each_member's_sign": {"agree": 4, "disagree": 0}, "on_each_pair's_order": {"agree": 6, "disagree": 0}}, "r²SCAN against r²SCAN+rVV10": {"on_each_member's_sign": {"agree": 4, "disagree": 0}, "on_each_pair's_order": {"agree": 6, "disagree": 0}, "mean_difference": 2.27, "mean_absolute_difference_as_percent_of_the_mean_size": 10.7, "mean_absolute_difference_in_changes_between_members_as_percent_of_their_mean_size": 19.3}, "HSE06 against r²SCAN+rVV10": {"on_each_member's_sign": {"agree": 4, "disagree": 0}, "on_each_pair's_order": {"agree": 6, "disagree": 0}, "mean_difference": -3.7, "mean_absolute_difference_as_percent_of_the_mean_size": 6.0, "mean_absolute_difference_in_changes_between_members_as_percent_of_their_mean_size": 9.0}, "PBEsol against r²SCAN+rVV10": {"on_each_member's_sign": {"agree": 3, "disagree": 0}, "on_each_pair's_order": {"agree": 3, "disagree": 0}, "mean_difference": -12.4, "mean_absolute_difference_as_percent_of_the_mean_size": 16.2, "mean_absolute_difference_in_changes_between_members_as_percent_of_their_mean_size": 45.4}, "LDA against r²SCAN+rVV10": {"on_each_member's_sign": {"agree": 2, "disagree": 0}, "on_each_pair's_order": {"agree": 1, "disagree": 0}, "mean_difference": 0.2, "mean_absolute_difference_as_percent_of_the_mean_size": 0.4, "mean_absolute_difference_in_changes_between_members_as_percent_of_their_mean_size": 4.1}}}, {"quantity": "the polarisation that reverses by the layered hexagonal structure, in μC/cm²", "methods_and_checks": ["DFT, from structures that the learned potential PET-MAD proposed. Each semilocal functional has its own relaxations, and any other method is a single point on those of r²SCAN+rVV10. The nearest checks against measurements follow, for r²SCAN+rVV10. The polarisation, against the remanent one of AlScN, AlBN, AlYN, AlGdN, GaScN and ZnMgO films: 7% off on 15 values (mark 10%); the changes are 37% off; 6 of 6 go the right way. This met our marks."], "members": [{"member": "AlN", "r²SCAN+rVV10": 124.1, "r²SCAN": 124.1, "PBEsol": 122.9, "LDA": 124.6}, {"member": "GaN", "r²SCAN+rVV10": 126.6, "r²SCAN": 126.2, "PBEsol": 126.4, "LDA": 128.9}, {"member": "Al0.75Sc0.25N", "r²SCAN+rVV10": 104.5, "r²SCAN": 105.9, "PBEsol": 101.3, "LDA": 100.3}, {"member": "Al0.67Sc0.33N", "note": "The wurtzite phase isn't kept in PBEsol and LDA.", "r²SCAN+rVV10": 86.9, "r²SCAN": 92.3}], "agreement": {"margin": 0.3, "all methods": {"on_each_member's_sign": {"agree": 4, "disagree": 0}, "on_each_pair's_order": {"agree": 6, "disagree": 0}}, "r²SCAN against r²SCAN+rVV10": {"on_each_member's_sign": {"agree": 4, "disagree": 0}, "on_each_pair's_order": {"agree": 6, "disagree": 0}, "mean_difference": 1.6, "mean_absolute_difference_as_percent_of_the_mean_size": 1.6, "mean_absolute_difference_in_changes_between_members_as_percent_of_their_mean_size": 13.6}, "PBEsol against r²SCAN+rVV10": {"on_each_member's_sign": {"agree": 3, "disagree": 0}, "on_each_pair's_order": {"agree": 3, "disagree": 0}, "mean_difference": -1.53, "mean_absolute_difference_as_percent_of_the_mean_size": 1.3, "mean_absolute_difference_in_changes_between_members_as_percent_of_their_mean_size": 13.6}, "LDA against r²SCAN+rVV10": {"on_each_member's_sign": {"agree": 3, "disagree": 0}, "on_each_pair's_order": {"agree": 3, "disagree": 0}, "mean_difference": -0.467, "mean_absolute_difference_as_percent_of_the_mean_size": 2.0, "mean_absolute_difference_in_changes_between_members_as_percent_of_their_mean_size": 29.4}}}]}